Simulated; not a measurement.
{"formula": "SnSe", "space_group": "Pnma", "property": "the elastic constants, and the bulk, shear and Young's moduli, in a hybrid", "method": {"name": "small strains in a hybrid, starting from the crystal as relaxed in r²SCANh", "program": "dft", "run_in": "r²SCANh", "as_run": ["The DFT code strained the relaxed crystal in r²SCANh. Its stresses are corrected for a coarse k-mesh by runs of r²SCAN."], "by_quantity": ["bulk modulus: r²SCANh, Hill's mean"], "in_general": "The crystal is strained slightly along each independent direction, in the hybrid that relaxed it and its own magnetic order. Each cell's atoms are relaxed on a coarse k-mesh, and r²SCAN's change of stress on a fine one corrects for that, except in a magnetic or correlated insulator, or where a strain nearly closes r²SCAN's gap. The moduli are Hill's means at 0 K. The DFT code relaxes the crystal and each strained cell's atoms, and gives the stresses. Our own scripts combine them and fit the constants."}, "notes": ["The DFT code strained the relaxed crystal in r²SCANh. Its stresses are corrected for a coarse k-mesh by runs of r²SCAN."], "structure": {"cell": {"a": 11.707, "b": 4.115, "c": 4.709}, "sites": [["Sn", "4c", 0.1212, 0.25, 0.1239], ["Se", "4c", 0.3513, 0.25, 0.008]], "relaxed_in": "r²SCANh", "starting_structure": "a calculated one from the Materials Project"}, "values": {"bulk_modulus_in_GPa": 24, "shear_modulus_in_GPa": 16, "Young's_modulus_in_GPa": 40}, "notes_on_the_results": {"notes": ["Elastic constants in GPa (atoms relaxed under strains of about 1%, x along a and y in the plane of a and b): C₁₁ = 37.5, C₁₂ = 9.1, C₁₃ = 10.8, C₂₂ = 69.7, C₂₃ = 27.9, C₃₃ = 29.2, C₄₄ = 29.4, C₅₅ = 16.9, C₆₆ = 16.1.", "A polycrystal, by Hill's mean: bulk modulus 23.7 GPa, shear modulus 16.3 GPa, Young's modulus 39.8 GPa, Poisson's ratio 0.22.", "Held at the hybrid's lattice and not its own, and with its atoms relaxed, r²SCAN gives a bulk modulus of 23.3 GPa and a shear modulus of 15.8 GPa."]}, "run_times": {"this_calculation": ["r²SCAN relaxation in a fixed cell for the elastic constants (8 atoms, 80 k-points, 5 steps): 38 s on 4 vCPUs (AMD EPYC).", "r²SCAN relaxation in a fixed cell for the elastic constants, 6 runs (8 atoms, 80 k-points): from 12 s (6 steps) to 23 s (5 steps) on 16 vCPUs, summing to 1.7 min.", "r²SCANh relaxation in a fixed cell for the elastic constants, 6 runs (8 atoms, 30 k-points): from 69 s (2 steps) to 2.6 min (3 steps) on 16 vCPUs, summing to 12 min.", "r²SCAN single point for the elastic constants, 12 runs (8 atoms): from 4 s (30 k-points) to 8 s (80 k-points) on 4 vCPUs (AMD EPYC), summing to 73 s.", "Together these used 3.9 vCPU-hours."]}}